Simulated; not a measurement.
{"formula": "Ca2Fe2O5", "space_group": "Pnma", "property": "the elastic constants, and the bulk, shear and Young's moduli", "method": {"name": "small strains, starting from the crystal as relaxed in revTPSS", "program": "VASP 6.6.1", "run_in": "revTPSS", "as_run": ["VASP strained the relaxed crystal, in revTPSS."], "in_general": "The cell is strained slightly along each independent direction, its atoms are relaxed, and the elastic constants are read from the stresses, in the ground state's own method and magnetic order. The moduli are Hill's means for a dense polycrystal at 0 K. They say how a perfect crystal gives at first, and nothing of when it yields or breaks. Our DFT code, VASP or ABINIT gives the forces and stresses, and our own scripts fit the constants to them. Outside our DFT code they also relax the atoms, and they correct VASP's stress for its cutoff."}, "notes": ["VASP strained the relaxed crystal, in revTPSS."], "values": {"bulk_modulus_in_GPa": null, "shear_modulus_in_GPa": null, "Young's_modulus_in_GPa": null}, "structure": {"cell": {"a": 5.424, "b": 14.73, "c": 5.58}, "sites": [["Ca", "8d", 0.0238, 0.1083, 0.4795], ["Fe", "4a", 0, 0, 0], ["Fe", "4c", 0.0533, 0.25, 0.9363], ["O", "4c", 0.3984, 0.25, 0.8714], ["O", "8d", 0.0256, 0.6399, 0.9262], ["O", "8d", 0.2321, 0.5173, 0.2671]], "relaxed_in": "revTPSS", "starting_structure": "a measured one from the Crystallography Open Database"}, "notes_on_the_results": {"notes": ["Stiffness: no result. A strained cell's calculation didn't finish."]}, "run_times": {"this_calculation": ["The learned potential PET-OMat, finite-difference Hessian to precondition DFT's relaxation (36 atoms): 17 s on 4 vCPUs (Intel Xeon).", "VASP, revTPSS relaxation in a fixed cell for the elastic constants, unfinished (36 atoms, 120 k-points, spin-polarised): 5.0 h on 32 vCPUs (AMD EPYC).", "Together these used 160 vCPU-hours."]}}